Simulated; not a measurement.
{"defect": "a vacancy of O", "place": "0.9 Å into the β-Ga₂O₃ from interface 2, β-Ga₂O₃(-201) over amorphous SiO₂", "stack": "amorphous SiO₂ on β-Ga₂O₃(-201)", "series": ["the O vacancy in a stack of amorphous SiO₂ on β-Ga₂O₃(-201), by its depth at interface 2, β-Ga₂O₃(-201) over amorphous SiO₂"], "model": "The clean cell has 249 atoms and is 10.6 × 10.6 Å in the plane. It repeats 14 Å of β-Ga₂O₃ and 13 Å of amorphous SiO₂, with no vacuum. The periodic stack has 14 Å of β-Ga₂O₃(-201), at its own lattice, and 13 Å of amorphous SiO₂, with two abrupt interfaces and no hydrogen. The glass was melted and quenched between the crystal's faces, with springs to keep the crystal whole, on the learned potential NEP89, and then annealed on the learned potential PET-MAD, while a restraint kept the layers from polarising along the normal. This one was chosen from 8 that r²SCAN relaxed, by their energies, gaps, built-in fields and odd coordinations. r²SCAN aged it by keeping whichever of 210 local disturbances lowered it, and relaxed its atoms and its period. In r²SCAN its highest filled orbital is a tail state, mostly on one O atom. It is one model of many possible local structures. In HSE06 the clean stack has filled states on O up to 0.4 eV over the crystal's valence edge, which can take a hole from a defect.", "method": "Plane-wave PAW DFT in our DFT code, with waves that fade out about a cutoff of 510 eV and end at 561, the one k-point (¼, ¼, ¼) and 0.01 eV of Gaussian smearing. The meta-GGA r²SCAN and the screened hybrid HSE06 each relaxed all the atoms, at a fixed lattice. The learned potential PET-MAD, which knows no charge, relaxed 52 starts near this site and proposed 24 forms. Rough neutral single points, and then the relaxed states' orbitals, suggested which charges could be stable with the Fermi level between about -0.4 and 5.8 eV on HSE06's scale below. No charge past ±4 was tried, nor past ±2 in a cell that differs from the clean one only by an O atom or an added H. r²SCAN relaxed the likeliest forms, and some that were built by rule, with the charge +2, +1, 0, −1 or −2. In each charge that it held, it also relaxed any new form among the lowest two that another learned potential found from those forms and 32 or more distortions. That search had two rounds, whose starts and forms are counted together, repeats included. The second had more and other distortions, and handed up to twice as many forms to r²SCAN. HSE06 relaxed the lowest of them and further starts, with the charge +2, +1, 0 or −1. Each charge's lowest state was then solved again, in every functional, with a free spin and a search for lower electronic states. A charge counts only if it stays at the defect. Its periodic images are removed by this study's own solution of Komsa and Pasquarello's model, with a Gaussian charge and a fitted dipole between layers of calculated permittivity, lined up at the far atoms. As a check, HSE06 relaxed each state again in a cell of twice the area, without that search. A layer's band edges are calculated apart, in the same functional on a k-mesh, and lined up by the potential at its inner atoms. They are the bulk material's, and lack a thin layer's confinement, though a monolayer's are those of the lone sheet. A crystal's have r²SCAN's shift from spin–orbit coupling, which nothing else has, and a glass's lie in the tails of its bands. No energy has vibrations or temperature.", "known_errors": "Against 10 measured levels of dangling bonds at Si and SiC under SiO₂, HSE06 was 0.58 eV off on average (28% of the gap). That failed our check, as it did no better between like cases than predicting no change. On Si its +1/0 levels were on average 0.31 eV too low (28%), and its 0/−1 levels 0.13 eV too high (12%). On SiC those of a C adatom over a second-layer C, which may not be the measured centre, were 2.01 eV too high (62%). Against 46 measured levels of main-group defects in bulk crystals, placed in the middle of such stacks' channels, HSE06 gave a value for 43, and was 0.13 eV off on average (7% of the gap). That missed our marks, but beat predicting no change between like cases. Against 24 measured levels of transition metals placed likewise, HSE06 was 0.18 eV off on average (13% of the gap). That passed our check. Against 9 measured levels in insulators, which are less surely assigned, HSE06 gave a value for 7, and was 0.54 eV off on average (8% of the insulator's calculated gap), mostly too low. That missed our marks, but beat predicting no change between like cases. Against 36 measured valence offsets at insulators, HSE06 was 0.73 eV off on average (36% of their size), mostly too low. That missed our marks, but beat predicting no change between like cases. HSE06's isotropic hyperfine couplings were a median of 22% from 9 measured ones. That missed our marks, but beat predicting no change between like cases. This stack's HSE06 barrier for holes from β-Ga₂O₃ into amorphous SiO₂, as a mean over its interfaces, is 0.39 eV (39%) under the median of 3 laboratories' measurements, which span 0.8 eV. A 4×4 k-mesh moved r²SCAN's formation energies of seven defects by up to 0.03 eV (about 1%) in a stack on Si that is 12 Å wide, and a Si vacancy's by 0.18 eV (about 5%) in one of 11 Å. The search for forms had one round unless the method says two, and it can miss a lower one, above all in a glass. After one round, a harder search put some charge over 0.1 eV lower in r²SCAN in 18 of 70 random defects, by 0.55 eV on average (19% of those formation energies) and up to 1.3. After two, a third round did so in 8 of 50 others, by 0.47 eV on average (23% of those formation energies) and up to 1.0. A state with fewer than two unpaired electrons had our DFT code's light search for lower electronic states, and its standard one lowered none of 180 such states. In 139 defects, VASP's r²SCAN levels on the same structures differed by 0.02 eV on average (0.8% of the first layer's HSE06 gap).", "notes": ["In HSE06's charge +2 the atoms that have moved or rebonded reach nearly or right across the cell, so that form may need its own periodic images. "], "conventions": "Edges, levels and orbitals count from each functional's own valence edge of β-Ga₂O₃, where that layer comes nearest to the defect. A formation energy has the Fermi level there, and exchanges atoms with O₂ molecules. Atoms keep their numbers in the clean stack. The near atoms' places count from the defect's centre, with z across the layers. Each is at its periodic image nearest that, so a bond may cross the cell's edge. An IAO charge is an atom's charge in our DFT code's intrinsic atomic orbitals. A distortion includes any shift of whole layers against each other, which so small a cell can exaggerate.", "the_site_in_the_clean_stack_in_HSE06": {"atoms": [{"atom": "O148", "bonds_angstrom": ["Ga 1.812", "Ga 1.873", "Ga 1.935"], "bond_angles_degrees": [98.7, 119.7, 125.9], "iao_charge": -0.77}], "distances_between_its_neighbours_angstrom": [2.84, 3.19, 3.39]}, "band_edges_eV": {"HSE06": {"β-Ga₂O₃": {"valence": 0.0, "conduction": 4.19}, "amorphous SiO₂": {"valence": -0.37, "conduction": 7.11}}, "HISS": {"β-Ga₂O₃": {"valence": 0.0, "conduction": 5.35}, "amorphous SiO₂": {"valence": -0.37, "conduction": 8.17}}, "TASK": {"β-Ga₂O₃": {"valence": 0.0, "conduction": 4.22}, "amorphous SiO₂": {"valence": -0.42, "conduction": 8.07}}, "r²SCAN": {"β-Ga₂O₃": {"valence": 0.0, "conduction": 3.02}, "amorphous SiO₂": {"valence": -0.34, "conduction": 6.02}}, "G₀W₀ from HSE06, in the bulk crystal, on HSE06's scale, with no like correction to the defect's levels": {"known_error": "G₀W₀'s edges aren't shown to be better than the hybrids'. It has no vertex terms or vibrations, its gap of Si is 1.41 eV, or 26% over the 1.12 measured at room temperature, and a start from r²SCAN made seven crystals' gaps 6 to 15% narrower.", "β-Ga₂O₃": {"valence": -1.09, "conduction": 4.38}}}, "lowest held charges as the Fermi level rises through the gap of β-Ga₂O₃": {"HSE06": ["+2", "0"], "HISS": ["+2", "0"], "TASK": ["+2", "0"], "r²SCAN": ["+2", "0"]}, "charge_transition_levels": [{"charges": "+2/+1", "eV": {"HSE06": 2.91, "HISS": 3.65, "TASK": 2.15, "r²SCAN": 1.88}, "against β-Ga₂O₃": {"in the gap": ["HSE06", "HISS", "TASK", "r²SCAN"]}, "in_HSE06": {"both_charges_can_be_the_lowest": false, "mass_weighted_distortion_angstrom_root_u": 14.5, "note": "The two charges differ in their bonds, so the distortion and any relaxation energy include that rebonding, which may have a barrier.", "from the edges of β-Ga₂O₃, eV": {"over_valence": 2.91, "under_conduction": 1.28}, "from the edges of amorphous SiO₂, eV": {"over_valence": 3.28, "under_conduction": 4.19}, "at the fixed atoms of charge +1": {"vertical_level_eV": 0.68}}}, {"charges": "+2/0", "eV": {"HSE06": 2.41, "HISS": 3.12, "TASK": 1.7, "r²SCAN": 1.47}, "against β-Ga₂O₃": {"in the gap": ["HSE06", "HISS", "TASK", "r²SCAN"]}, "in_HSE06": {"both_charges_can_be_the_lowest": true, "mass_weighted_distortion_angstrom_root_u": 18.1, "note": "The two charges differ in their bonds, so the distortion and any relaxation energy include that rebonding, which may have a barrier.", "from the edges of β-Ga₂O₃, eV": {"over_valence": 2.41, "under_conduction": 1.78}, "from the edges of amorphous SiO₂, eV": {"over_valence": 2.78, "under_conduction": 4.69}}}, {"charges": "+1/0", "eV": {"HSE06": 1.92, "HISS": 2.6, "TASK": 1.26, "r²SCAN": 1.06}, "against β-Ga₂O₃": {"in the gap": ["HSE06", "HISS", "TASK", "r²SCAN"]}, "in_HSE06": {"both_charges_can_be_the_lowest": false, "mass_weighted_distortion_angstrom_root_u": 5.3, "note": "The two charges differ in their bonds, so the distortion and any relaxation energy include that rebonding, which may have a barrier.", "from the edges of β-Ga₂O₃, eV": {"over_valence": 1.92, "under_conduction": 2.28}, "from the edges of amorphous SiO₂, eV": {"over_valence": 2.28, "under_conduction": 5.19}, "at the fixed atoms of charge +1": {"vertical_level_eV": 3.59, "relaxation_energy_eV": 1.68}, "at the fixed atoms of charge 0": {"vertical_level_eV": 0.64}, "eV in a cell of twice the area": 1.94}}], "U = E(q+1) + E(q−1) − 2E(q), in eV, by q": {"+1": {"HSE06": -0.99, "HISS": -1.06, "TASK": -0.89, "r²SCAN": -0.82}}, "charge_states": [{"charge": "+2", "formation_energy_eV": {"HSE06": -0.69, "HISS": -1.66, "r²SCAN": 1.35}, "in_HSE06": {"net_spin_moment_mu_B": 0, "atoms": [{"atom": "Ga2", "bonds_angstrom": {"O131": 1.771, "O143": 1.785, "O105": 1.89, "O99": 1.978}, "bond_angles_degrees": [85.1, 90.3, 96.8, 115.8, 128.5, 130.4], "iao_charge": 1.18, "iao_charge_in_the_clean_stack": 1.18}, {"atom": "Ga3", "bonds_angstrom": {"O214": 1.793, "O139": 1.796, "O133": 1.917, "O150": 2.015}, "bond_angles_degrees": [79.6, 90.2, 107.2, 116.2, 123.4, 130.8], "iao_charge": 1.23, "iao_charge_in_the_clean_stack": 1.18}, {"atom": "Ga11", "bonds_angstrom": {"O101": 1.815, "O119": 1.822, "O105": 1.839, "O126": 1.882}, "bond_angles_degrees": [87.3, 102.4, 102.9, 111.5, 112.3, 138.9], "iao_charge": 1.18, "iao_charge_in_the_clean_stack": 1.12}, {"atom": "Ga6", "bonds_angstrom": {"O98": 1.87, "O119": 1.875, "O122": 1.918, "O111": 1.941, "O134": 1.965}, "iao_charge": 1.13, "iao_charge_in_the_clean_stack": 1.11}, {"atom": "O133", "bonds_angstrom": {"Ga1": 1.827, "Ga3": 1.917, "Ga7": 1.995}, "bond_angles_degrees": [89.3, 94.3, 130.5], "iao_charge": -0.78, "iao_charge_in_the_clean_stack": -0.78}, {"atom": "Ga10", "bonds_angstrom": {"O134": 1.814, "O96": 1.83, "O140": 1.872, "O117": 1.91}, "bond_angles_degrees": [92.1, 95.8, 102.2, 108.5, 111.6, 143.9], "iao_charge": 1.15, "iao_charge_in_the_clean_stack": 1.12}, {"atom": "O119", "bonds_angstrom": {"Ga11": 1.822, "Ga6": 1.875, "Ga21": 1.892}, "bond_angles_degrees": [110.4, 118.0, 120.2], "iao_charge": -0.77, "iao_charge_in_the_clean_stack": -0.74}, {"atom": "O126", "bonds_angstrom": {"Si153": 1.659, "Ga11": 1.882, "Ga15": 2.079}, "bond_angles_degrees": [93.1, 117.4, 140.9], "iao_charge": -0.81, "iao_charge_in_the_clean_stack": -0.8}], "distances_across_the_defect_angstrom": {"Ga2–Ga11": 3.41, "Ga3–Ga11": 4.45, "Ga2–Ga3": 4.67}, "new_bonds_angstrom": {"Ga2–O99": 1.98, "Ga3–O133": 1.92, "Ga12–O122": 2.22}, "broken_bonds_angstrom": {"Ga6–O133": 3.43, "Ga10–O119": 2.73, "Ga10–O126": 2.82, "Ga11–O122": 3.03, "Ga12–O105": 2.59, "Ga15–O117": 2.44}, "largest_move_of_a_host_atom_angstrom": {"within 5 Å": 1.22, "beyond": 0.4}, "included_correction_for_periodic_images_eV": 0.14, "near_atoms_angstrom": {"Ga11": [1.13, -0.71, 1.81], "O105": [-0.65, -1.12, 2.02], "O126": [2.35, -0.35, 0.42], "O243": [1.39, 0.27, -1.98], "Ga2": [-2.17, -0.78, 0.95], "O139": [-0.77, 2.65, 0.59], "Si153": [2.53, -0.53, -1.22], "Ga3": [0.3, 2.75, -0.85], "O101": [1.55, 0.92, 2.48], "O143": [-2.08, -2.26, -0.03], "O131": [-2.95, 0.78, 0.61], "O150": [2.17, 2.31, -0.25], "O214": [-0.18, 2.15, -2.48], "O122": [0.82, -3.27, 0.21], "O92": [-1.33, 1.39, 2.81], "Ga15": [2.93, 1.47, 1.25], "Si176": [1.11, 1.42, -3.12], "O119": [1.97, -2.04, 2.73], "O99": [-3.18, -0.93, 2.64], "Ga6": [1.79, -3.67, 1.82], "Ga7": [-0.27, 4.34, 1.32], "O133": [0.9, 4.48, -0.29], "O134": [3.43, -3.2, 0.84], "O111": [0.03, -4.16, 2.46], "Ga1": [2.67, 4.09, -0.51], "O117": [4.35, -0.16, 2.4], "O140": [-4.79, -1.33, 0.41], "Ga10": [4.43, -1.88, 1.57], "Ga21": [1.92, -2.07, 4.62], "O98": [2.79, -4.97, 2.72], "O96": [5.16, -2.91, 2.89]}}, "higher_forms_without_the_electronic_search": {"HSE06": [{"eV_higher": 0.14, "net_spin_moment_mu_B": 0, "new_bonds_angstrom": {"Ga2–O99": 1.96, "Ga3–O243": 2.3, "Ga12–O122": 2.2}, "broken_bonds_angstrom": {"Ga10–O119": 2.58, "Ga10–O126": 2.81, "Ga11–O122": 2.65, "Ga12–O105": 2.52}}], "r²SCAN": [{"eV_higher": 0.1, "net_spin_moment_mu_B": 0, "new_bonds_angstrom": {"Ga2–O99": 1.98, "Ga12–O122": 2.21}, "broken_bonds_angstrom": {"Ga10–O126": 2.71, "Ga11–O122": 2.61, "Ga12–O105": 2.47}}]}}, {"charge": "+1", "formation_energy_eV": {"HSE06": 2.22, "HISS": 1.99, "r²SCAN": 3.23}, "in_HSE06": {"net_spin_moment_mu_B": 1, "atoms": [{"atom": "Ga2", "bonds_angstrom": {"O131": 1.806, "O143": 1.825, "O105": 2.017}, "bond_angles_degrees": [84.8, 113.7, 113.8], "iao_charge": 0.9, "iao_charge_in_the_clean_stack": 1.18}, {"atom": "Ga3", "bonds_angstrom": {"O139": 1.772, "O214": 1.803, "O150": 1.888}, "bond_angles_degrees": [105.3, 120.1, 122.7], "iao_charge": 1.12, "iao_charge_in_the_clean_stack": 1.18}, {"atom": "Ga11", "bonds_angstrom": {"O119": 1.835, "O101": 1.887, "O105": 1.895, "O126": 1.963}, "bond_angles_degrees": [81.6, 97.6, 103.2, 105.5, 108.4, 150.8], "iao_charge": 1.1, "iao_charge_in_the_clean_stack": 1.12}], "distances_across_the_defect_angstrom": {"Ga2–Ga11": 3.01, "Ga2–Ga3": 3.25, "Ga3–Ga11": 3.89}, "largest_move_of_a_host_atom_angstrom": {"within 5 Å": 0.43, "beyond": 0.13}, "hirshfeld_spins": {"Ga2": 0.44, "Ga3": 0.13, "O105": 0.07, "O131": 0.07}, "hyperfine_couplings_MHz": [{"atom": "Ga2", "isotope": "Ga-69", "isotropic": 2441.1, "principal_values": [2355.8, 2358.9, 2608.7]}, {"atom": "Ga3", "isotope": "Ga-69", "isotropic": 118.1, "principal_values": [99.0, 101.1, 154.1]}, {"atom": "O105", "isotope": "O-17", "isotropic": -54.2, "principal_values": [-78.7, -42.1, -41.8]}, {"atom": "O131", "isotope": "O-17", "isotropic": -48.9, "principal_values": [-72.3, -37.6, -36.8]}], "localised_orbitals": [{"eV": 1.07, "spin": "up", "filling": 1.0, "share_on_the_near_atoms": 0.9, "largest_shares": {"Ga2": 0.41, "Ga3": 0.1, "O131": 0.08, "O105": 0.08}}, {"eV": 3.06, "spin": "down", "filling": 0.0, "share_on_the_near_atoms": 0.87, "largest_shares": {"Ga2": 0.37, "Ga3": 0.12, "O105": 0.07, "O131": 0.06}}, {"eV": 5.44, "spin": "up", "filling": 0.0, "share_on_the_near_atoms": 0.43, "largest_shares": {"Ga11": 0.11, "Ga3": 0.06, "O105": 0.05, "Ga17": 0.05}}, {"eV": 6.02, "spin": "up", "filling": 0.0, "share_on_the_near_atoms": 0.49, "largest_shares": {"Ga3": 0.14, "Ga2": 0.12, "Ga5": 0.04, "Ga1": 0.04}}], "included_correction_for_periodic_images_eV": 0.08, "near_atoms_angstrom": {"Ga2": [-1.57, -0.43, 0.29], "Ga11": [1.09, -0.96, 1.59], "Ga3": [0.25, 2.08, -0.7], "O243": [1.48, 0.32, -1.89], "O105": [-0.76, -1.22, 1.95], "O126": [2.54, -0.43, 0.38], "O101": [1.44, 0.75, 2.31], "O122": [0.89, -2.81, 0.19], "Si153": [2.68, -0.55, -1.26], "O139": [-0.78, 2.88, 0.5], "O143": [-2.19, -2.12, -0.01], "O131": [-2.88, 0.77, 0.62], "O150": [2.02, 2.4, -0.14], "O214": [-0.16, 2.04, -2.45], "O92": [-1.36, 1.38, 2.72], "Ga15": [3.01, 1.32, 1.35], "Si176": [1.18, 1.41, -3.12], "O119": [2.05, -2.14, 2.62]}}, "change of HSE06's formation energy in a cell of twice the area, eV": -0.01, "higher_forms_without_the_electronic_search": {"r²SCAN": [{"eV_higher": 0.21, "net_spin_moment_mu_B": 1, "new_bonds_angstrom": {"Ga3–O133": 1.93}, "broken_bonds_angstrom": {"Ga6–O133": 3.31, "Ga11–O122": 2.93}}]}}, {"charge": "0", "formation_energy_eV": {"HSE06": 4.13, "HISS": 4.58, "r²SCAN": 4.29}, "in_HSE06": {"net_spin_moment_mu_B": 0, "atoms": [{"atom": "Ga2", "bonds_angstrom": {"O131": 1.85, "O143": 1.876, "O105": 2.18, "Ga3": 2.609}, "bond_angles_degrees": [78.4, 95.3, 104.3, 105.9, 112.2, 154.4], "iao_charge": 0.74, "iao_charge_in_the_clean_stack": 1.18}, {"atom": "Ga3", "bonds_angstrom": {"O139": 1.832, "O214": 1.852, "O150": 2.026, "Ga2": 2.609}, "bond_angles_degrees": [93.8, 97.4, 106.0, 109.1, 112.0, 135.7], "iao_charge": 0.89, "iao_charge_in_the_clean_stack": 1.18}, {"atom": "Ga11", "bonds_angstrom": {"O119": 1.855, "O101": 1.895, "O105": 1.896, "O126": 1.987}, "bond_angles_degrees": [82.7, 93.9, 102.0, 103.5, 106.2, 157.0], "iao_charge": 1.08, "iao_charge_in_the_clean_stack": 1.12}], "distances_across_the_defect_angstrom": {"Ga2–Ga3": 2.61, "Ga2–Ga11": 2.92, "Ga3–Ga11": 3.49}, "new_bonds_angstrom": {"Ga2–Ga3": 2.61}, "largest_move_of_a_host_atom_angstrom": {"within 5 Å": 0.41, "beyond": 0.09}, "localised_orbitals": [{"eV": 1.08, "spin": "both", "filling": 1.0, "share_on_the_near_atoms": 0.89, "largest_shares": {"Ga2": 0.28, "Ga3": 0.17, "O214": 0.08, "O139": 0.08}}, {"eV": 5.75, "spin": "both", "filling": 0.0, "share_on_the_near_atoms": 0.56, "largest_shares": {"Ga11": 0.14, "Ga2": 0.08, "Ga3": 0.07, "Ga1": 0.06}}, {"eV": 6.66, "spin": "both", "filling": 0.0, "share_on_the_near_atoms": 0.37, "largest_shares": {"Ga2": 0.11, "Ga3": 0.11, "Ga5": 0.1, "O147": 0.04}}], "included_correction_for_periodic_images_eV": 0.0, "near_atoms_angstrom": {"Ga2": [-1.44, -0.33, 0.17], "Ga3": [0.1, 1.66, -0.53], "Ga11": [1.05, -0.98, 1.55], "O105": [-0.77, -1.28, 2.01], "O243": [1.62, 0.23, -1.98], "O126": [2.58, -0.5, 0.38], "O101": [1.43, 0.69, 2.34], "O122": [0.91, -2.83, 0.18], "O143": [-2.17, -2.04, -0.01], "O150": [1.98, 2.27, -0.07], "O139": [-0.81, 2.88, 0.49], "O131": [-2.88, 0.74, 0.65], "O214": [-0.1, 1.97, -2.34], "Si153": [2.77, -0.61, -1.26], "O92": [-1.38, 1.37, 2.75], "Ga15": [2.98, 1.29, 1.35], "Si176": [1.21, 1.42, -3.06], "O119": [2.05, -2.14, 2.6]}}, "change of HSE06's formation energy in a cell of twice the area, eV": 0.01, "higher_forms_without_the_electronic_search": {"r²SCAN": [{"eV_higher": 0.68, "net_spin_moment_mu_B": 0, "new_bonds_angstrom": {"Ga3–O133": 1.93}, "broken_bonds_angstrom": {"Ga2–O105": 2.47, "Ga6–O133": 3.25, "Ga11–O122": 2.86}}]}}], "to_add_to_HSE06's_formation_energies_eV": {"with O from β-Ga₂O₃ that is in equilibrium with the element Ga": -3.27}, "charges_tried_and_not_held": {"HSE06": {"−1": "an electron lay in the stack's own empty states, wholly or in part"}, "r²SCAN": {"−1": "an electron lay in the stack's own empty states, wholly or in part", "−2": "an electron lay in the stack's own empty states, wholly or in part"}}, "agreement_of_the_functionals": {"formation_energies_of_one_sign": "2 of 3"}, "run_times": ["r²SCAN relaxation in our DFT code, 22 runs (248 to 249 atoms): 51 to 545 s each on 16 vCPUs (AMD EPYC, AMD EPYC 9755, Intel Xeon).", "search of the defect's forms with the learned potential PET-MAD, 2 runs (248 atoms): 286 to 317 s each on 16 vCPUs (AMD EPYC).", "r²SCAN single point with a search for lower states in our DFT code, 4 runs (248 to 249 atoms): 101 to 410 s each on 16 vCPUs (AMD EPYC, AMD EPYC 9755).", "r²SCAN rough single points on the proposed forms in our DFT code, 3 runs (248 atoms): 137 to 142 s each on 16 vCPUs (AMD EPYC 9755).", "relaxations with a learned potential, and not DFT, 6 runs (248 atoms): 10 to 19 s each on one shared H100.", "HSE06 relaxation in our DFT code, 6 runs (248 to 249 atoms): 293 to 1,534 s each on 16 vCPUs (AMD EPYC, AMD EPYC 9755).", "HSE06 single point with a search for lower states in our DFT code (249 atoms): 37 s on one H200.", "HSE06 single point with a search for lower states in our DFT code, 6 runs (248 atoms): 34 to 165 s each on one H100.", "HISS single point with a search for lower states in our DFT code, 4 runs (248 to 249 atoms): 48 to 84 s each on one H100.", "TASK single point with a search for lower states in our DFT code, 3 runs (248 atoms): 12 to 16 s each on one H100.", "TASK single point with a search for lower states in our DFT code (249 atoms): 143 s on 16 vCPUs (AMD EPYC).", "r²SCAN relaxation in our DFT code (249 atoms): 13 s on one H100.", "HSE06 relaxation in our DFT code (498 atoms): 26 s on one H200.", "HSE06 relaxation in our DFT code, 3 runs (497 atoms): 36 to 75 s each on one H100."]}